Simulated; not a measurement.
{"formula": "AgZr2S4", "space_group": "Fd-3m", "property": "electric field gradients and quadrupole couplings", "method": {"name": "r²SCAN", "program": "dft", "known_error": "In our tests on 74 crystals, 83 quadrupole couplings of various elements lay typically 10% from the measured ones, and within 25% four times in five, though small ones can be far off."}, "notes": ["The gradients are for atoms at rest. Vzz is the tensor's principal value of largest size. A coupling is the size of eQVzz/h, for the isotope's tabulated quadrupole moment Q (Stone, IAEA, INDC(NDS)-0833, 2021)."], "caution": "Some of these results are doubtful; see the notes after them.", "structure": {"origin_choice": 2, "cell": {"a": 10.723}, "sites": [["Ag", "8a", 0.125, 0.125, 0.125], ["Zr", "16d", 0.5, 0.5, 0.5], ["S", "32e", 0.2587, 0.2587, 0.2587]], "relaxed_in": "r²SCAN", "starting_structure": "a guess, made by putting other elements into another crystal's structure, and relaxing or resizing it with learned potentials"}, "values": {"sites": {"Ag": {"Vzz_1e21_V_per_m2": 0.0}, "Zr": {"Vzz_1e21_V_per_m2": 1.07, "asymmetry": 0.0, "isotope": "91Zr", "quadrupole_coupling_size_MHz": 4.57, "highest_NQR_line_MHz": 1.37}, "S": {"Vzz_1e21_V_per_m2": 2.34, "asymmetry": 0.0, "Vzz_axis": "along ⟨111⟩ (towards a neighbouring Ag)", "isotope": "33S", "quadrupole_coupling_size_MHz": 3.93, "highest_NQR_line_MHz": 1.97}}}, "ground_state": {"method": "r²SCAN", "program": "dft", "energy_above_hull_meV_per_atom": 49, "magnetic_order": "none"}, "notes_on_the_results": {"notes": ["Among the atoms of S, Vzz lies along 4 different directions.", "By Löwdin's projections, S's p orbital along the axis of Vzz holds 1.58 electrons, and the two across it 1.59 each on average. These counts move charge from anions to cations, so they compare only between sites with like neighbours, and to about 0.03 electron. In our tests an imbalance of under 0.2 electron followed the gradient poorly.", "At Zr, a coarser mesh of k-points may change the gradient by up to a quarter, or by 0.04 × 10²¹ V/m² where it is small."]}, "run_times": {"this_property": ["r²SCAN single point with electric field gradients, 2 runs (14 atoms): 12 s (7×7×7 k-mesh) and 16 s (9×9×9 k-mesh) on 4 vCPUs (AMD EPYC).", "r²SCAN single point (14 atoms, 7×7×7 k-mesh): 16 s on 4 vCPUs (AMD EPYC).", "Together these used 2.9 vCPU-minutes."]}}